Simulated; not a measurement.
{"formula": "ScHf2TiP4", "space_group": "P2/m", "property": "magnetic ground state among collinear orders", "method": {"name": "r²SCAN", "program": "dft", "known_error": "On metals with no moment on V to Ni or in an f shell in our tests, it told rightly whether a magnet has a net moment or is an antiferromagnet in 4 of 7, gave moments to 7 of 18 that have no magnetic order, and made weak magnets' moments several times too large. Its competing phases and elements may have used any of our builds. Put on one zero, their energies agreed within 0.13 meV per atom in nine of ten, but about one magnetic run in fifty ended in another state."}, "notes": ["The moments are spins alone, and a site's is that within a sphere whose radius is about 0.4 of its atom's shortest bond.", "The values with spin–orbit coupling rest on a further run, with no atom moved and the spins started along c. All the others leave it out."], "caution": "Some of these results are doubtful; see the notes after them.", "structure": {"cell": {"a": 6.35, "b": 3.674, "c": 6.363, "beta": 109.39}, "sites": [["Sc", "1a", 0, 0, 0], ["Hf", "1e", 0.5, 0.5, 0], ["Hf", "1g", 0.5, 0, 0.5], ["Ti", "1f", 0, 0.5, 0.5], ["P", "2m", 0.2441, 0, 0.7435], ["P", "2n", 0.2476, 0.5, 0.2539]], "relaxed_in": "r²SCAN", "starting_structure": "a calculated one from the Alexandria database"}, "values": {"magnetic_order": "antiferromagnetic", "kind_of_order_is_decided_in_this_method": true, "net_moment_μB_per_formula_unit": 0.0, "site_moments_μB": {"Ti": [0.47, -0.47]}, "with_spin_orbit": {"sizes_of_spin_moments_μB": {"Ti": 0.47}}, "without_it_on_the_same_k_points": {"sizes_of_spin_moments_μB": {"Ti": 0.47}}, "list_of_orders": [{"order": "the ground state's order (spins opposed in all of the Ti–Ti pairs at 3.67 Å)", "energy_meV_per_magnetic_atom": -6.7}, {"order": "no moments", "energy_meV_per_magnetic_atom": 0}]}, "ground_state": {"method": "r²SCAN", "program": "dft", "energy_above_hull_meV_per_atom": 61}, "notes_on_the_results": {"notes": ["By their coarse meshes of k-points, the list's energies can be several meV off.", "Spins are opposed in all of the Ti–Ti pairs at 3.67 Å. The spins form alternating (010) layers, 3.7 Å apart. Only some starts reach its moments, and DFT often gives such a metal moments that the real one lacks, so this one's may not be real.", "This is the lowest state found from 11 collinear starts. The list's distances and energies, per Ti, are from rougher runs with fewer k-points, on the structure relaxed from parallel spins. With the two compared states relaxed and with the full k-points, this state lies 6.9 meV per Ti below the state without moments."]}}